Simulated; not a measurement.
{"formula": "Ca3Al2N4", "space_group": "C2/c", "property": "point defect", "of": {"defect": "Al vacancy"}, "method": {"name": "HSE06 supercell at one k-point, with the atoms held where r²SCAN left them after a search in PBEsol, and corrected for its size", "program": "VASP 6.6.1, with our DFT code for the band gap and the permittivities, and pydefect 0.10.1 for the correction", "known_error": "This sort of defect wasn't checked systematically, but donors' levels deeper than 0.1 eV were 0.3 eV from measured ones on average, and anion vacancies' 0.5 eV; it binds localised holes less deeply than our study in r²SCAN, by up to 2 eV in the widest gaps."}, "notes": ["Charges from +3 to −3 were calculated, in a supercell of 72 atoms whose images lie 9.9 Å apart. There, at one mean-value k-point, away from Γ, VASP relaxed 39 defect structures with PBEsol, and then, with r²SCAN, the best at each charge that the defect held. A relaxation stops, often at its first step in the second functional, once it is predicted to gain under 4 meV more in the first or 8 meV in the second, and that gain is counted. One that runs out of steps may have up to 50 meV left. The size correction (after Kumagai and Oba) uses a static permittivity of 15 to 20 by axis.", "At a charge of −1 or above, the vacancy's holes can bond the anions around it in many ways. So further starting structures brought those anions together, or moved one towards the empty site. The most promising new structures, if any, were also relaxed in r²SCAN, and count where it finds them clearly lower. A still lower one isn't ruled out.", "Only the nearest neighbours are listed, so longer bonds may be left out.", "The remaining notes are on the crystal's structure and ground state.", "The gap in r²SCAN is typically 20 to 30% too narrow, by our tests."], "caution": "Some of these results are doubtful; see the notes after them.", "structure": {"cell": {"a": 10.553, "b": 8.23, "c": 5.495, "beta": 92.14}, "sites": [["Ca", "4e", 0, 0.1014, 0.25], ["Ca", "8f", 0.1157, 0.362, 0.546], ["Al", "8f", 0.2047, 0.1187, 0.912], ["N", "8f", 0.1221, 0.319, 0.0194], ["N", "8f", 0.1632, 0.0734, 0.5817]], "relaxed_in": "r²SCAN", "starting_structure": "a measured one from the Crystallography Open Database"}, "values": {"host_band_gap_eV": 3.75, "stable_charges": null, "transition_levels": [{"charges": "+3/+2", "above_valence_band_eV": 0.7, "below_conduction_band_eV": 3.04}, {"charges": "+2/0", "above_valence_band_eV": null, "below_conduction_band_eV": null}, {"charges": "0/-2", "above_valence_band_eV": 1.12, "below_conduction_band_eV": 2.62}, {"charges": "-2/-3", "above_valence_band_eV": 1.33, "below_conduction_band_eV": 2.42}]}, "ground_state": {"method": "r²SCAN", "program": "our DFT code", "energy_above_hull_meV_per_atom": 0, "magnetic_order": "none"}, "notes_on_the_results": {"notes": ["VASP then ran HSE06 on eight of the defect's structures and on the perfect cell, with the atoms held. Those are the states that were stable in r²SCAN or might become so, and the hybrid hasn't tested any other charge. The valence-band top is the perfect cell's highest level, moved by r²SCAN's step from its k-point to the true top, and the gap of 3.7 eV is HSE06's by our DFT code.", "The study in r²SCAN has these doubts. The closed shell at a charge of +1 came out unstable beside a stable open one, from whose structure it wasn't started. So a lower form or spin of it may have been missed, and its energy and levels aren't settled. The hybrid ran only on its structures, so a level beside a charge of +1 isn't settled here either.", "A hybrid can put a charge's structures and spins in another order than r²SCAN does, and tends to favour bonds between anions. So any other one that r²SCAN had relaxed was to be repeated too, if by r²SCAN's differences of energy it would come within 0.2 eV of being stable in HSE06, or within 0.8 eV where it has more such bonds than r²SCAN's choice. That added two runs, at a charge of +2 and +1, but none of them changes the stable states.", "As the Fermi level rises through the gap, the defect's charge seems to go from +3 to +2, then 0, then −2, then −3. (+3/+2) lies 0.70 eV above the valence-band top and 3.04 eV below the conduction-band bottom. (+2/0) isn't settled, and came out 1.02 eV above the valence-band top and 2.72 eV below the conduction-band bottom. It takes more than one electron at once, but there the charge +1 lies 0.06 eV higher, so near that a negative U isn't shown. (0/−2) lies 1.12 eV above the valence-band top and 2.62 eV below the conduction-band bottom. It takes more than one electron at once, but there the charge −1 lies 0.02 eV higher, so near that a negative U isn't shown. (−2/−3) lies 1.33 eV above the valence-band top and 2.42 eV below the conduction-band bottom.", "At a charge of −3, one Ca atom nearby moves 1.1 Å towards the site, and then has 4 N at 2.23 to 2.71 Å, while one other Ca atom moves 0.5 Å towards the site. At a charge of −2, with one unpaired electron and 59% of the atoms' spin on one N, its 4 nearest N (at first 1.89 to 1.97 Å away) move about 0.3 Å outwards. At a charge of 0, with one unpaired electron and 72% of the atoms' spin on two N, one N atom nearby moves 2.7 Å, into the empty site, and then has 1 N at 1.28 Å. At a charge of +2, with one unpaired electron and 82% of the atoms' spin on two N, one N atom nearby moves 2.9 Å, into the empty site, and then has 1 N at 1.21 Å. At a charge of +3, one N atom nearby moves 2.6 Å, into the empty site, and then has 1 N at 1.33 Å, while one other N atom moves 1.6 Å, and 3 atoms have between them formed 2 N–N bonds of 1.33 Å.", "At a charge of +2, HSE06 leaves a force of 1.9 eV/Å, net of any in the perfect cell, on an atom, so that state might gain up to some tenths of an eV by relaxing. With self-interaction taken out, the study in r²SCAN traps a hole 1.48 eV from the valence-band top, at a charge of −2. Methods can differ by half an eV or more on such a carrier, even on one structure.", "HSE06 often makes so wide a gap too narrow, by a few tenths of an eV or, in the widest, by over 2 eV, so levels may lie further from one edge or both than is given, and one just inside the true gap may be missed.", "Another form of this crystal is 5 meV per atom lower, so this one may be unstable to a distortion that this supercell can't hold."]}, "run_times": {"this_property": ["Our DFT code, r²SCAN single point (18 atoms, 48 k-points): 7 s on 4 vCPUs (AMD EPYC).", "Our DFT code, HSE06 single point with band energies (18 atoms, 50 k-points, bands at 2 k-points): 86 s on 16 vCPUs (AMD EPYC).", "Our DFT code, r²SCAN single point with band energies (18 atoms, 90 k-points, bands at 4 k-points): 13 s on 4 vCPUs (AMD EPYC).", "Our DFT code, r²SCAN DFPT Γ-point phonons, permittivity and Born charges with their ground state (18 atoms, 72 k-points, further k-points of its own for the field's response): 33 s on 16 vCPUs (AMD EPYC).", "pydefect, finite-size charge corrections, 63 runs: 2 to 5 s each on 4 vCPUs, summing to 2.6 min.", "Its runs, timed or not, include those on the perfect crystal, and the semilocal search for the defect's structures."]}}